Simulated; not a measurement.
{"formula": "CsKCaCl4", "space_group": "I4mm", "property": "Bader charges", "method": {"name": "r²SCAN+rVV10, with Bader's analysis of the density", "program": "our DFT code", "known_error": "In our tests on over 100 crystals, our DFT code's and VASP's mean charges of an element differed by 0.01 e in the median, and by about 0.3 e at most, in perchlorates, where our DFT code's match a calculation with all the electrons."}, "notes": ["A Bader charge is not an oxidation state: in a salt it's usually smaller, and in an alloy it also counts how the atoms share the space.", "Our own script averages the atoms' charges, and gives any maximum of the density on a bond between two like atoms of a non-metal or metalloid to those atoms.", "The remaining notes are on the crystal's structure and ground state.", "The gap of a halide in r²SCAN+rVV10 is typically 25 to 35% too narrow, by our tests."], "structure": {"cell": {"a": 5.294, "c": 16.515}, "sites": [["Cs", "2a", 0, 0, 0], ["K", "2a", 0, 0, 0.2826], ["Ca", "2a", 0, 0, 0.6406], ["Cl", "2a", 0, 0, 0.4753], ["Cl", "2a", 0, 0, 0.8028], ["Cl", "4b", 0, 0.5, 0.1479]], "relaxed_in": "r²SCAN+rVV10", "starting_structure": "a calculated one from the Alexandria database"}, "values": {"mean_charges_e": {"Cs": 0.87, "K": 0.9, "Ca": 1.57, "Cl": -0.83}, "mean_basin_volumes_Å3": {"Cs": 38.5, "K": 24.5, "Ca": 12.4, "Cl": 36.3}}, "ground_state": {"method": "r²SCAN+rVV10", "program": "our DFT code", "energy_above_hull_meV_per_atom": 54, "magnetic_order": "none"}, "notes_on_the_results": {"notes": ["The basins leave out 5% of the cell, where the density is under 0.001 electrons per bohr³."]}, "run_times": {"this_property": ["Our DFT code, r²SCAN+rVV10 single point with Bader charges (7 atoms, 147 k-points): 39 s on 4 vCPUs (Intel Xeon)."]}}